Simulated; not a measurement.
{"material": "amorphous Ga₀.₇Nb₀.₃O₁.₈ on Si", "family": "amorphous insulators on silicon, germanium and other cubic channels", "design": {"channel": "Si", "host": "Ga", "guest": "Nb", "share": 0.3, "nitrogen": 0}, "what": "one periodic stack of amorphous Ga₀.₇Nb₀.₃O₁.₈ and Si(001), with two interfaces", "formula": "Ga31Nb13O95Si88", "method": "A stack is periodic, with two abrupt interfaces on Si(001), and has no native oxide, interlayer, hydrogen or fixed charge. The insulator has just enough extra anions to take the electrons of the faces' cut bonds. The insulator was melted and quenched between the faces by the learned potential PET-MAD, with every mass set to 25 u, under restraints that keep the channel whole, its back bonds free of anions, the anions apart and the film unpolarised. Then r²SCAN relaxed it for up to about eight steps at one k-point, with the channel's inner planes held, and lined up the two sides by the potentials at their atoms. The insulator's edges are medians over 6 cells of the glass alone, which PET-MAD quenched and r²SCAN relaxed. They are from PBE0 with 1/ε∞ of exact exchange, in one snapshot of PET-MAD's zero-point and 300 K vibrations. The channel's edges are HSE06's at r²SCAN's lattice, with the valence edge raised as spin–orbit coupling raises r²SCAN's. The code is our DFT code, but for the channel's lattice and spin–orbit shift and the glass's ε∞, which are VASP's.", "check_against_measurements": {"summary": "This method failed its check, against internal photoemission from one group on 12 channels and photoemission from seven groups on silicon. Between channels, a change in the insulator's conduction edge over the channel's valence edge was 0.68 eV off (root mean square), where 0.5 was allowed and predicting no change gives 0.70. A change of insulator was 0.69 eV off for electrons, against 0.64, and 0.87 for holes, against 0.92. Without silica, both were about twice as far off as predicting no change. Against internal photoemission, the conduction edges of insulators other than silica lay 0.5 eV too low on silicon, on average, and 0.5 eV too high on germanium. Barriers for holes were 0.7 eV too high on average, and Al₂O₃'s and HfO₂'s on silicon 0.9 to 2.3 eV too high. Nine of the alloy channels weren't compared, SiGe among them. The channel's gap, which the barrier for electrons subtracts, is unchecked, as are the density, the permittivity and the bonds.", "properties": {}}, "caveats": ["The potential feels no long-range field, and it sets where the ions near the interface end up, and so the interface's dipole. Melting eight pairs again in r²SCAN moved their mean barriers by up to 0.7 eV, and the standard errors leave that out.", "A stack has a gap if r²SCAN gives it over 0.3 eV at its one k-point. The others are averaged in, and the mean is unsound if they are the majority.", "By our own rule, a cell is partly crystallised if its cations' strongest Bragg peak is over half a perfect crystal's. Glassy ones have 0.15 to 0.4 of it, and some lie between.", "The hybrid's gaps of these glasses can miss those of real films by about 2 eV either way. Silica's is 9.9 eV against a measured 8.9 (Afanas'ev and Stesmans, 2000)."], "this_stack": {"electron_barrier_ev": null, "hole_barrier_ev": null, "r2scan_gap_at_one_k_point_ev": 0.137}, "mean_of_all_stacks": {"electron_barrier_ev": null, "hole_barrier_ev": null, "percent_with_a_gap": 30.0}, "partly_crystallised": false, "strongest_bragg_peak_of_the_cations": 0.302, "mean_atom_of_the_channel_faces": {"bonds_to_insulator_anions": 2.0, "bonds_to_insulator_cations": 0.0, "bonds_along_the_face": 0.0, "share_with_under_four_bonds": 0.0}, "largest_force_left_ev_angstrom": 0.091, "quench_ps": 14.1, "structure_from_learned_potential": {"lattice_angstrom": [[10.88, 0.0, 0.0], [0.0, 10.88, 0.0], [0.0, 0.0, 33.381]], "sites_fractional": [["Si", 0.0118, 0.026, 0.408], ["Si", 0.2209, 0.2311, 0.4087], ["Si", 0.008, 0.5316, 0.4036], ["Si", 0.2307, 0.7184, 0.4021], ["Si", 0.5154, 0.028, 0.411], ["Si", 0.731, 0.2277, 0.4122], ["Si", 0.5163, 0.5233, 0.4068], ["Si", 0.7337, 0.726, 0.4108], ["Si", 0.1144, 0.3733, 0.3679], ["Si", 0.3718, 0.1292, 0.3687], ["Si", 0.1246, 0.8797, 0.3689], ["Si", 0.3763, 0.6194, 0.3627], ["Si", 0.6244, 0.3714, 0.3702], ["Si", 0.8709, 0.1287, 0.367], ["Si", 0.6251, 0.8783, 0.3718], ["Si", 0.87, 0.6348, 0.3636], ["Si", 0.9954, 0.2504, 0.3256], ["Si", 0.2523, 0.9999, 0.327], ["Si", 0.0018, 0.7564, 0.3257], ["Si", 0.2456, 0.4927, 0.3257], ["Si", 0.4984, 0.2518, 0.3273], ["Si", 0.7487, 0.9974, 0.3275], ["Si", 0.5028, 0.7551, 0.3268], ["Si", 0.7479, 0.4969, 0.3268], ["Si", 0.125, 0.125, 0.2852], ["Si", 0.375, 0.375, 0.2852], ["Si", 0.125, 0.625, 0.2852], ["Si", 0.375, 0.875, 0.2852], ["Si", 0.625, 0.125, 0.2852], ["Si", 0.875, 0.375, 0.2852], ["Si", 0.625, 0.625, 0.2852], ["Si", 0.875, 0.875, 0.2852], ["Si", 0.0, 0.0, 0.2444], ["Si", 0.25, 0.25, 0.2444], ["Si", 0.0, 0.5, 0.2444], ["Si", 0.25, 0.75, 0.2444], ["Si", 0.5, 0.0, 0.2444], ["Si", 0.75, 0.25, 0.2444], ["Si", 0.5, 0.5, 0.2444], ["Si", 0.75, 0.75, 0.2444], ["Si", 0.125, 0.375, 0.2037], ["Si", 0.375, 0.125, 0.2037], ["Si", 0.125, 0.875, 0.2037], ["Si", 0.375, 0.625, 0.2037], ["Si", 0.625, 0.375, 0.2037], ["Si", 0.875, 0.125, 0.2037], ["Si", 0.625, 0.875, 0.2037], ["Si", 0.875, 0.625, 0.2037], ["Si", 0.0, 0.25, 0.163], ["Si", 0.25, 0.0, 0.163], ["Si", 0.0, 0.75, 0.163], ["Si", 0.25, 0.5, 0.163], ["Si", 0.5, 0.25, 0.163], ["Si", 0.75, 0.0, 0.163], ["Si", 0.5, 0.75, 0.163], ["Si", 0.75, 0.5, 0.163], ["Si", 0.125, 0.125, 0.1222], ["Si", 0.375, 0.375, 0.1222], ["Si", 0.125, 0.625, 0.1222], ["Si", 0.375, 0.875, 0.1222], ["Si", 0.625, 0.125, 0.1222], ["Si", 0.875, 0.375, 0.1222], ["Si", 0.625, 0.625, 0.1222], ["Si", 0.875, 0.875, 0.1222], ["Si", 0.0009, 0.9995, 0.0829], ["Si", 0.2492, 0.249, 0.0803], ["Si", 0.9992, 0.5025, 0.0796], ["Si", 0.2519, 0.7487, 0.0808], ["Si", 0.5016, 0.9993, 0.0794], ["Si", 0.7481, 0.252, 0.0803], ["Si", 0.5048, 0.4957, 0.0818], ["Si", 0.753, 0.7513, 0.0806], ["Si", 0.1212, 0.3743, 0.0389], ["Si", 0.3763, 0.1247, 0.0382], ["Si", 0.1272, 0.8789, 0.0418], ["Si", 0.3822, 0.622, 0.0421], ["Si", 0.6295, 0.3791, 0.0374], ["Si", 0.8758, 0.1228, 0.0427], ["Si", 0.632, 0.8765, 0.0384], ["Si", 0.8796, 0.6319, 0.0375], ["Si", 0.0096, 0.2279, 0.9995], ["Si", 0.2235, 0.0232, 0.999], ["Si", 0.9911, 0.7797, 0.9976], ["Si", 0.2766, 0.4762, 0.0027], ["Si", 0.4818, 0.27, 0.998], ["Si", 0.7798, 0.9845, 0.9981], ["Si", 0.5228, 0.7293, 0.001], ["Si", 0.7351, 0.53, 0.9965], ["O", 0.9004, 0.1132, 0.7326], ["Ga", 0.8337, 0.6615, 0.5], ["O", 0.1249, 0.6201, 0.4148], ["Ga", 0.4938, 0.4414, 0.6066], ["O", 0.0558, 0.8826, 0.5839], ["Ga", 0.9961, 0.6534, 0.8388], ["O", 0.7004, 0.2391, 0.5766], ["Nb", 0.1694, 0.5994, 0.7679], ["O", 0.5105, 0.0864, 0.6574], ["O", 0.8845, 0.8811, 0.9856], ["O", 0.4469, 0.7448, 0.5078], ["Ga", 0.4903, 0.5889, 0.7931], ["Nb", 0.708, 0.8498, 0.5705], ["O", 0.4433, 0.979, 0.4507], ["Ga", 0.7615, 0.6973, 0.6517], ["Nb", 0.9952, 0.7595, 0.7042], ["Ga", 0.2887, 0.1051, 0.7706], ["O", 0.314, 0.5191, 0.8802], ["O", 0.8731, 0.1084, 0.8772], ["Ga", 0.1371, 0.8777, 0.9252], ["O", 0.5328, 0.296, 0.6308], ["O", 0.4159, 0.2646, 0.8813], ["Nb", 0.7856, 0.3953, 0.5666], ["O", 0.3092, 0.9496, 0.5964], ["Ga", 0.7744, 0.2326, 0.8498], ["Nb", 0.1217, 0.9996, 0.6213], ["O", 0.8874, 0.3714, 0.8634], ["Ga", 0.4459, 0.2436, 0.675], ["Ga", 0.2258, 0.3648, 0.4916], ["O", 0.0478, 0.5196, 0.8086], ["O", 0.331, 0.9604, 0.7444], ["O", 0.9477, 0.971, 0.8094], ["Ga", 0.3636, 0.8637, 0.4772], ["O", 0.5444, 0.8981, 0.5645], ["O", 0.3786, 0.6915, 0.59], ["O", 0.226, 0.2479, 0.531], ["O", 0.3937, 0.8226, 0.6695], ["O", 0.3365, 0.4372, 0.5917], ["O", 0.1808, 0.4542, 0.7408], ["O", 0.1237, 0.7436, 0.8131], ["Ga", 0.3338, 0.3758, 0.8507], ["O", 0.0778, 0.9052, 0.728], ["Ga", 0.4677, 0.7009, 0.6383], ["O", 0.174, 0.0401, 0.8054], ["O", 0.4968, 0.5408, 0.6562], ["O", 0.998, 0.6518, 0.7456], ["O", 0.7929, 0.9467, 0.5335], ["O", 0.2211, 0.5389, 0.9615], ["Ga", 0.1089, 0.7989, 0.5383], ["Ga", 0.9149, 0.4652, 0.663], ["O", 0.6049, 0.6939, 0.8099], ["O", 0.056, 0.3251, 0.4882], ["Nb", 0.0625, 0.194, 0.5354], ["O", 0.2173, 0.7099, 0.7223], ["Ga", 0.8734, 0.9371, 0.8626], ["O", 0.5258, 0.7416, 0.8869], ["O", 0.7946, 0.2807, 0.4523], ["O", 0.7218, 0.8862, 0.8778], ["Ga", 0.9213, 0.1732, 0.6822], ["O", 0.1199, 0.1241, 0.4227], ["O", 0.7185, 0.0002, 0.6124], ["O", 0.0478, 0.9109, 0.8797], ["Nb", 0.6651, 0.1539, 0.6237], ["O", 0.4563, 0.4988, 0.4507], ["O", 0.8327, 0.492, 0.5162], ["O", 0.2904, 0.2818, 0.6798], ["O", 0.4549, 0.0055, 0.904], ["Nb", 0.2437, 0.8761, 0.7067], ["O", 0.3771, 0.3748, 0.9872], ["O", 0.2703, 0.5235, 0.5115], ["O", 0.0662, 0.7539, 0.9555], ["O", 0.6257, 0.6294, 0.9844], ["Ga", 0.8315, 0.1668, 0.9285], ["O", 0.0009, 0.612, 0.6616], ["O", 0.6895, 0.2881, 0.7984], ["O", 0.8808, 0.4345, 0.6097], ["Ga", 0.0328, 0.3664, 0.8337], ["O", 0.8088, 0.4824, 0.9579], ["Nb", 0.5303, 0.1571, 0.9005], ["O", 0.2675, 0.7774, 0.9034], ["O", 0.9268, 0.9671, 0.4424], ["O", 0.6353, 0.4735, 0.5779], ["Ga", 0.3981, 0.974, 0.6415], ["O", 0.7429, 0.0553, 0.9571], ["Ga", 0.2702, 0.5668, 0.5686], ["Ga", 0.791, 0.4399, 0.906], ["Ga", 0.3833, 0.6121, 0.4811], ["Ga", 0.6015, 0.4789, 0.696], ["O", 0.4427, 0.7941, 0.9671], ["Ga", 0.0238, 0.7216, 0.615], ["Nb", 0.6759, 0.7234, 0.8611], ["O", 0.2994, 0.7376, 0.4463], ["O", 0.2441, 0.0167, 0.6672], ["Nb", 0.0047, 0.1043, 0.7757], ["O", 0.327, 0.6163, 0.7884], ["O", 0.6239, 0.126, 0.4242], ["O", 0.5292, 0.2093, 0.9569], ["O", 0.0609, 0.5918, 0.8873], ["O", 0.8328, 0.7873, 0.6934], ["O", 0.7237, 0.7123, 0.5391], ["O", 0.1217, 0.1312, 0.9924], ["Ga", 0.3878, 0.8361, 0.5594], ["O", 0.776, 0.2182, 0.6597], ["O", 0.1506, 0.1804, 0.7456], ["Nb", 0.2112, 0.61, 0.9108], ["O", 0.6301, 0.136, 0.8562], ["O", 0.755, 0.5338, 0.6763], ["O", 0.1052, 0.818, 0.6563], ["O", 0.8555, 0.7438, 0.608], ["O", 0.6236, 0.625, 0.4149], ["O", 0.9748, 0.773, 0.5063], ["O", 0.6234, 0.7557, 0.6274], ["Nb", 0.5468, 0.3229, 0.7736], ["Ga", 0.1053, 0.9018, 0.8266], ["O", 0.5602, 0.313, 0.712], ["O", 0.7212, 0.571, 0.8817], ["O", 0.9547, 0.2369, 0.804], ["O", 0.2544, 0.8696, 0.5217], ["O", 0.9327, 0.5151, 0.4449], ["O", 0.7165, 0.2829, 0.9065], ["O", 0.8662, 0.7499, 0.8438], ["O", 0.7849, 0.7476, 0.4557], ["O", 0.4631, 0.4239, 0.8142], ["O", 0.2849, 0.3027, 0.4454], ["O", 0.9466, 0.2522, 0.9563], ["O", 0.9089, 0.275, 0.5443], ["O", 0.1034, 0.1385, 0.5897], ["O", 0.2422, 0.9708, 0.9538], ["Ga", 0.9122, 0.9346, 0.4949], ["Ga", 0.9026, 0.3831, 0.4767], ["O", 0.4257, 0.1991, 0.775], ["Ga", 0.1619, 0.3161, 0.7103], ["O", 0.9973, 0.0524, 0.6546], ["O", 0.5638, 0.5033, 0.7502], ["O", 0.1222, 0.6552, 0.5722], ["Ga", 0.4321, 0.845, 0.916], ["O", 0.0002, 0.3301, 0.686], ["O", 0.0348, 0.0436, 0.5128], ["O", 0.189, 0.3143, 0.8359]]}, "structure_after_r2scan": {"lattice_angstrom": [[10.88, 0.0, 0.0], [0.0, 10.88, 0.0], [0.0, 0.0, 33.381]], "sites_fractional": [["Si", 0.0156, 0.0245, 0.407], ["Si", 0.2215, 0.23, 0.4069], ["Si", 0.0077, 0.5354, 0.4055], ["Si", 0.2328, 0.7175, 0.4021], ["Si", 0.5161, 0.0285, 0.4108], ["Si", 0.7324, 0.2254, 0.4105], ["Si", 0.52, 0.5233, 0.4058], ["Si", 0.7338, 0.7274, 0.4104], ["Si", 0.1116, 0.3744, 0.3689], ["Si", 0.3733, 0.1288, 0.3682], ["Si", 0.1275, 0.8783, 0.369], ["Si", 0.3777, 0.6192, 0.3627], ["Si", 0.6267, 0.3714, 0.37], ["Si", 0.8724, 0.1258, 0.3666], ["Si", 0.6251, 0.879, 0.3723], ["Si", 0.8695, 0.6343, 0.3644], ["Si", 0.9952, 0.2506, 0.3256], ["Si", 0.253, 0.9998, 0.3267], ["Si", 0.0026, 0.7553, 0.3259], ["Si", 0.2446, 0.4933, 0.3259], ["Si", 0.4997, 0.2521, 0.3269], ["Si", 0.7485, 0.9968, 0.3271], ["Si", 0.5034, 0.7554, 0.3267], ["Si", 0.7488, 0.4969, 0.3265], ["Si", 0.125, 0.125, 0.2852], ["Si", 0.375, 0.375, 0.2852], ["Si", 0.125, 0.625, 0.2852], ["Si", 0.375, 0.875, 0.2852], ["Si", 0.625, 0.125, 0.2852], ["Si", 0.875, 0.375, 0.2852], ["Si", 0.625, 0.625, 0.2852], ["Si", 0.875, 0.875, 0.2852], ["Si", 0.0, 0.0, 0.2444], ["Si", 0.25, 0.25, 0.2444], ["Si", 0.0, 0.5, 0.2444], ["Si", 0.25, 0.75, 0.2444], ["Si", 0.5, 0.0, 0.2444], ["Si", 0.75, 0.25, 0.2444], ["Si", 0.5, 0.5, 0.2444], ["Si", 0.75, 0.75, 0.2444], ["Si", 0.125, 0.375, 0.2037], ["Si", 0.375, 0.125, 0.2037], ["Si", 0.125, 0.875, 0.2037], ["Si", 0.375, 0.625, 0.2037], ["Si", 0.625, 0.375, 0.2037], ["Si", 0.875, 0.125, 0.2037], ["Si", 0.625, 0.875, 0.2037], ["Si", 0.875, 0.625, 0.2037], ["Si", 0.0, 0.25, 0.163], ["Si", 0.25, 0.0, 0.163], ["Si", 0.0, 0.75, 0.163], ["Si", 0.25, 0.5, 0.163], ["Si", 0.5, 0.25, 0.163], ["Si", 0.75, 0.0, 0.163], ["Si", 0.5, 0.75, 0.163], ["Si", 0.75, 0.5, 0.163], ["Si", 0.125, 0.125, 0.1222], ["Si", 0.375, 0.375, 0.1222], ["Si", 0.125, 0.625, 0.1222], ["Si", 0.375, 0.875, 0.1222], ["Si", 0.625, 0.125, 0.1222], ["Si", 0.875, 0.375, 0.1222], ["Si", 0.625, 0.625, 0.1222], ["Si", 0.875, 0.875, 0.1222], ["Si", 0.001, 0.9989, 0.0829], ["Si", 0.2486, 0.248, 0.0806], ["Si", 0.9996, 0.5013, 0.0799], ["Si", 0.2522, 0.7479, 0.0812], ["Si", 0.5018, 0.9984, 0.0797], ["Si", 0.7487, 0.2508, 0.0805], ["Si", 0.505, 0.4947, 0.0821], ["Si", 0.7537, 0.7506, 0.0807], ["Si", 0.1196, 0.3715, 0.0388], ["Si", 0.3749, 0.1226, 0.0387], ["Si", 0.1272, 0.8767, 0.042], ["Si", 0.3802, 0.6196, 0.0426], ["Si", 0.6289, 0.3766, 0.0376], ["Si", 0.8745, 0.1209, 0.0424], ["Si", 0.6303, 0.8743, 0.0386], ["Si", 0.8794, 0.6292, 0.0377], ["Si", 0.0095, 0.2241, 0.9997], ["Si", 0.2222, 0.0216, 1.0], ["Si", 0.9899, 0.7777, 0.9987], ["Si", 0.2767, 0.4724, 0.0039], ["Si", 0.4797, 0.2684, 0.9996], ["Si", 0.7789, 0.9802, 0.9989], ["Si", 0.5223, 0.7242, 0.0024], ["Si", 0.7338, 0.5272, 0.9976], ["O", 0.9189, 0.0993, 0.7317], ["Ga", 0.8576, 0.6416, 0.4932], ["O", 0.126, 0.6216, 0.4166], ["Ga", 0.5075, 0.4176, 0.6072], ["O", 0.0737, 0.8639, 0.5843], ["Ga", 0.9951, 0.6443, 0.8407], ["O", 0.7198, 0.2199, 0.5773], ["Nb", 0.1693, 0.5845, 0.7705], ["O", 0.5282, 0.0647, 0.6598], ["O", 0.8854, 0.8798, 0.9852], ["O", 0.4589, 0.7341, 0.5061], ["Ga", 0.4914, 0.5736, 0.7946], ["Nb", 0.7311, 0.8235, 0.569], ["O", 0.4463, 0.9795, 0.4515], ["Ga", 0.7757, 0.6808, 0.6525], ["Nb", 0.0062, 0.7478, 0.7045], ["Ga", 0.2998, 0.0857, 0.7709], ["O", 0.3114, 0.515, 0.8821], ["O", 0.8693, 0.1009, 0.8778], ["Ga", 0.1373, 0.8739, 0.9272], ["O", 0.5454, 0.2718, 0.6311], ["O", 0.4108, 0.2573, 0.8847], ["Nb", 0.8025, 0.3786, 0.5678], ["O", 0.3337, 0.9261, 0.5976], ["Ga", 0.7681, 0.2241, 0.8523], ["Nb", 0.1463, 0.9811, 0.6204], ["O", 0.8857, 0.3611, 0.8639], ["Ga", 0.4631, 0.2213, 0.6765], ["Ga", 0.2324, 0.3574, 0.4902], ["O", 0.046, 0.5098, 0.8099], ["O", 0.3426, 0.9421, 0.7446], ["O", 0.9547, 0.9632, 0.81], ["Ga", 0.3743, 0.8575, 0.4769], ["O", 0.5673, 0.8702, 0.5631], ["O", 0.3945, 0.6714, 0.5892], ["O", 0.2413, 0.24, 0.5291], ["O", 0.4086, 0.7965, 0.6706], ["O", 0.3507, 0.4199, 0.5919], ["O", 0.1802, 0.4404, 0.7425], ["O", 0.1243, 0.7327, 0.8149], ["Ga", 0.3342, 0.3702, 0.8539], ["O", 0.0917, 0.8917, 0.7271], ["Ga", 0.4817, 0.6772, 0.6378], ["O", 0.1821, 0.025, 0.8054], ["O", 0.5101, 0.5185, 0.657], ["O", 0.0035, 0.6446, 0.7471], ["O", 0.8133, 0.9277, 0.5343], ["O", 0.2182, 0.5354, 0.9628], ["Ga", 0.1239, 0.7828, 0.5376], ["Ga", 0.9276, 0.4508, 0.6644], ["O", 0.6031, 0.6825, 0.8106], ["O", 0.0613, 0.3131, 0.4893], ["Nb", 0.0813, 0.1789, 0.5355], ["O", 0.2231, 0.692, 0.7237], ["Ga", 0.8744, 0.9301, 0.8628], ["O", 0.5259, 0.7366, 0.8879], ["O", 0.7994, 0.2774, 0.4507], ["O", 0.7192, 0.882, 0.8751], ["Ga", 0.9402, 0.1565, 0.6811], ["O", 0.1225, 0.1232, 0.4222], ["O", 0.7322, 0.98, 0.6122], ["O", 0.0482, 0.9062, 0.8811], ["Nb", 0.6817, 0.1329, 0.6237], ["O", 0.4578, 0.4912, 0.4492], ["O", 0.8428, 0.4663, 0.5178], ["O", 0.3103, 0.2697, 0.6833], ["O", 0.4538, 0.9985, 0.9047], ["Nb", 0.2579, 0.8544, 0.707], ["O", 0.3767, 0.3729, 0.9867], ["O", 0.2787, 0.5149, 0.5114], ["O", 0.0644, 0.749, 0.9561], ["O", 0.6247, 0.6258, 0.9846], ["Ga", 0.8306, 0.16, 0.93], ["O", 0.0117, 0.5995, 0.663], ["O", 0.6961, 0.2772, 0.799], ["O", 0.8926, 0.429, 0.6111], ["Ga", 0.0324, 0.3567, 0.8355], ["O", 0.8069, 0.4796, 0.9585], ["Nb", 0.5273, 0.1511, 0.9031], ["O", 0.2652, 0.7728, 0.9038], ["O", 0.9319, 0.9688, 0.4426], ["O", 0.6499, 0.4517, 0.5797], ["Ga", 0.4196, 0.9494, 0.6434], ["O", 0.7393, 0.0476, 0.957], ["Ga", 0.2846, 0.5491, 0.5681], ["Ga", 0.7904, 0.4337, 0.9072], ["Ga", 0.3869, 0.6056, 0.4791], ["Ga", 0.6129, 0.462, 0.6979], ["O", 0.4402, 0.7861, 0.9679], ["Ga", 0.0401, 0.7058, 0.6151], ["Nb", 0.6741, 0.7166, 0.8615], ["O", 0.3029, 0.7343, 0.4467], ["O", 0.2651, 0.9958, 0.6674], ["Nb", 0.0168, 0.0942, 0.7764], ["O", 0.3275, 0.6011, 0.7903], ["O", 0.6243, 0.1269, 0.4243], ["O", 0.5284, 0.204, 0.9587], ["O", 0.0571, 0.5812, 0.8888], ["O", 0.8447, 0.7767, 0.6929], ["O", 0.7538, 0.6907, 0.5362], ["O", 0.1203, 0.1274, 0.9903], ["Ga", 0.4082, 0.816, 0.5583], ["O", 0.7922, 0.1978, 0.6598], ["O", 0.165, 0.1661, 0.7462], ["Nb", 0.2071, 0.606, 0.9125], ["O", 0.6223, 0.1332, 0.857], ["O", 0.7681, 0.5182, 0.6793], ["O", 0.1216, 0.8008, 0.6566], ["O", 0.8706, 0.729, 0.6088], ["O", 0.6243, 0.626, 0.4176], ["O", 0.9941, 0.7585, 0.504], ["O", 0.6371, 0.7322, 0.6276], ["Nb", 0.5513, 0.3089, 0.7753], ["Ga", 0.1089, 0.8915, 0.8289], ["O", 0.574, 0.2965, 0.7136], ["O", 0.7222, 0.5632, 0.8811], ["O", 0.9678, 0.2305, 0.8022], ["O", 0.2693, 0.8566, 0.523], ["O", 0.939, 0.5222, 0.4506], ["O", 0.7148, 0.2762, 0.9077], ["O", 0.8666, 0.7432, 0.845], ["O", 0.795, 0.7473, 0.4548], ["O", 0.4656, 0.4095, 0.8159], ["O", 0.2881, 0.3006, 0.4436], ["O", 0.945, 0.2497, 0.9563], ["O", 0.9378, 0.258, 0.5531], ["O", 0.1415, 0.115, 0.5877], ["O", 0.2449, 0.9657, 0.9549], ["Ga", 0.9261, 0.9189, 0.4934], ["Ga", 0.911, 0.3715, 0.4752], ["O", 0.4353, 0.1819, 0.7759], ["Ga", 0.1757, 0.3019, 0.7115], ["O", 0.0213, 0.0412, 0.6526], ["O", 0.5645, 0.4883, 0.7513], ["O", 0.1371, 0.6384, 0.5725], ["Ga", 0.4295, 0.8385, 0.9176], ["O", 0.0166, 0.3151, 0.6852], ["O", 0.0481, 0.0288, 0.5131], ["O", 0.1904, 0.3103, 0.8373]]}, "definitions": "The barrier for holes is the channel's valence edge less the insulator's, and that for electrons is the insulator's conduction edge less the channel's. By our own rule, the glass's valence edge passes over one filled level for every 20 anions, which in oxides usually puts it 0.2 to 0.7 eV under the highest, and with nitrogen can put it further. Its conduction edge passes over up to as many empty levels that are spread over fewer than ten atoms.", "notes_on_the_results": {"why_null": "Most of this design's stacks have no gap, so charge can cross their interfaces and pin the line-up. The mean barriers are left null, as are those of each stack with no gap."}, "run_times": ["r²SCAN and HSE06 on the channel's crystal in our DFT code (8 atoms): 26 s on 16 vCPUs (Intel Xeon).", "melt, quench and vibrations of the glass with PET-MAD, 6 runs (112 atoms): 2,828 to 3,188 s each on 4 vCPUs (AMD EPYC).", "r²SCAN relaxation of the glass in our DFT code, 6 runs (112 atoms): 239 to 652 s each on 16 vCPUs (AMD EPYC).", "levels of the glass in our DFT code, once with HSE06 and twice with dielectric-dependent PBE0, 6 runs (112 atoms): 345 to 724 s each on 16 vCPUs (AMD EPYC, Intel Xeon).", "melt and quench of the insulator on the channel with PET-MAD, 10 runs (227 atoms): 725 to 1,385 s each on 16 vCPUs (AMD EPYC, Intel Xeon).", "r²SCAN relaxation of the stack in our DFT code, 10 runs (227 atoms): 119 to 285 s each on 16 vCPUs (AMD EPYC, Intel Xeon)."]}